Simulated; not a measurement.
{"what": "The least recoil energy that knocks GaF off a surface, as in sputtering and in the ion step of plasma atomic layer etching", "surface": "a rearranged form of bare β-Ga₂O₃(010), then modified (O replaced by 2 F: 4 in the cell, or 2.9 per nm²)", "kick": "It's given to the group GaF, led by its Ga, with ligands that it shared with its neighbours, along the outward normal. All its atoms get the same velocity, whereas a real collision usually hits one. Of a recoil of the Ga alone, only 79% would be the motion of the group as a whole, so its threshold could be quite different.", "series": "Other records change the material, its ending, the modifier, its coverage, the kicked atoms or the angle.", "method": "Born–Oppenheimer molecular dynamics in plane-wave PAW DFT, with r²SCAN in VASP, a cutoff of 400 eV and no dipole correction. It has Γ alone, Gaussian smearing of 0.08 eV, whose free energy it follows, and the PAW files F, Ga_d and O.", "search": "The kicked atoms are given one common velocity, and the rest start still, at 0 K. Velocity Verlet moves them on VASP's forces, with no thermostat and a time step that keeps each move under about 0.1 Å. As bonds stretch, the electrons are solved again from spin-polarised starts, and a lower state is taken. A trial near the threshold then goes back to about where that state became the lower. The energy that it still gains is added to the outward motion of the kicked atoms and their ligands. A trial ends once the leading atom has turned back, or has come clear, with whatever it carries, by 2.5 Å more than the covalent radii's sum and at least 4 Å, or by 0.8 Å less once it's over the whole slab and pulled by under 0.2 eV/Å. One that does neither in 1.6 ps or 700 steps, or that nears the slab's next image, counts as not leaving. One that is clear counts as leaving if it has energy to spare. That is its kinetic energy along the normal, less the binding that remains and the numerical drift of the total energy, of which a hot molecule, or one with atoms that weren't kicked, is charged only its rise's share. The binding comes from the slab and the fragment calculated apart, each neutral and as it stands. Kicks are tried until one that takes it off and one that doesn't lie within 6%. That assumes that a stronger kick never does less, which can fail where the atom runs into others or can take them with it. Where that seemed likely, a weaker kick was tried too.", "limits": "This is one site and one direction, and counts only the first flight. What leaves is taken to be neutral, and the electrons stay in their lowest state that was found. Their total spin is free to change, which a real flight may be too quick for, and would then cost more. There are no vibrations, which would spread the threshold, and no spin–orbit coupling, which would lower it for a heavy open-shell atom. It isn't the ion energy at which sputtering begins, since an ion passes on only part of its energy, and that has to be turned outwards.", "check_against_measurements": "Three thresholds in r²SCAN were checked against electron-beam damage. A threshold's largest part is the energy to free an atom, which was checked by 24 elements' cohesive energies, without zero-point or spin–orbit terms. In r²SCAN those are a mean of 0.36 eV (6%) off, and the differences between elements 0.51 eV (25%), of which 94% have the right sign. The three thresholds meet the marks that were set beforehand, and those differences miss theirs, of 20%. Neither check has a surface of this sort, so it's unchecked.", "slab": "Ga₄₈F₈O₆₈, over 137 Å². The slab was cut from the bulk crystal, with 6 planes, of which the lowest 2 are held. Its back is bare and relaxed. All that, and any count in its name, describes the surface as it was first made. A further search with nothing added, on learned potentials and then in DFT, found a rearranged form, which is the start here. Its energy against the first, in eV a cell, is -1.19 in r²SCAN+rVV10, -2.11 in RPBE and -1.30 in rev-vdW-DF2. Back bonds broken: 10 Ga–O. New ones: 14 Ga–O. A real surface needn't have this form. The modified layer is the lowest, in r²SCAN+rVV10 in our DFT code, of those that learned potentials proposed after 11,322 trial structures. A plasma leaves a layer that is less ordered, and often thicker. Its lattice is r²SCAN+rVV10's, from our DFT code. Its free atoms were relaxed in r²SCAN in VASP, to a largest force of 0.04 eV/Å.", "threshold_in_r²SCAN": {"eV": 15.8, "between_eV": [15.53, 16.15], "found": "as the middle of those two kicks, to within 2.0%", "the_Ga_leaves_just_above_it_as": "GaF₂"}, "the_kicked_atoms": {"about": "In r²SCAN, before the kick. Bonds are judged by distance, up to 1.25 times the covalent radii's sum, but none is counted between a compound's cations, and only one for an H on a non-metal. Bader's charges scatter by about 0.1 e between like atoms.", "kicked_mass_Da": 88.7, "depth_of_the_Ga_under_the_highest_atom_Å": 1.25, "bonds_to_the_rest_Å": {"Ga–O": [1.96, 1.96, 2.0, 2.01], "Ga–F": [1.92], "F–Ga": [1.93]}, "bonds_within_the_group_Å": {"Ga–F": [1.92]}, "in_the_way": "Going straight, a kicked Ga would pass 1.45 Å from F 123. They're 1.92 Å apart at rest, and their covalent radii sum to 1.79. That atom is carried off too.", "Bader_charges_e": {"the_kicked_Ga": 2.04, "the_whole_group": 1.3, "mean_of_the_atoms_that_hold_it": {"F": -0.74, "Ga": 2.03, "O": -1.28}}, "the_slab's_gap_on_these_k_points_eV": 2.01}, "frozen_removal_energy": {"about": "The energy to take the kicked atoms far away with every atom frozen, theirs and the slab's, as single points on the r²SCAN structure. The slab and the free atoms are each neutral, and each the lowest that a few starting spins led to. The other methods start from r²SCAN's electronic states, and only rVV10 has long-range dispersion. Nothing relaxes, so it's more than a desorption energy.", "eV": {"r²SCAN": 10.17, "r²SCAN+rVV10": 10.51, "PBEsol": 9.52, "RPBE": 7.53, "HSE06": 10.42}, "the_methods": "agree that it costs energy", "spread_eV": 2.98, "spread_%_of_r²SCAN's": 29.3, "moments_in_r²SCAN_μB": {"free GaF": 0, "the slab that is left": 1.52}, "note": "A level of the slab's is partly filled, by the smearing or at only some k-points, so its moment isn't an isolated vacancy's."}, "trials_in_r²SCAN": [{"kick_eV": 14.54, "outcome": "the Ga turned back", "after_fs": 246, "steps_calculated": 97, "highest_rise_of_the_group's_centre_Å": 3.85, "drift_of_the_total_energy_%_of_the_kick": 2.4}, {"kick_eV": 15.53, "outcome": "the Ga turned back", "after_fs": 226, "steps_calculated": 97, "highest_rise_of_the_group's_centre_Å": 4.51, "gained_by_changes_of_spin_state_eV": 0.03, "drift_of_the_total_energy_%_of_the_kick": 1.8}, {"kick_eV": 16.15, "outcome": "GaF₂ leaves", "after_fs": 154, "steps_calculated": 76, "highest_rise_of_the_group's_centre_Å": 4.75, "kinetic_energy_along_the_normal_eV": 1.82, "binding_that_remains_eV": 0.14, "spare_eV": 1.61, "gained_by_changes_of_spin_state_eV": 0.02, "drift_of_the_total_energy_%_of_the_kick": 0.6}, {"kick_eV": 16.8, "outcome": "GaF₂ leaves", "after_fs": 132, "steps_calculated": 70, "highest_rise_of_the_group's_centre_Å": 4.6, "kinetic_energy_along_the_normal_eV": 2.9, "binding_that_remains_eV": 0.19, "spare_eV": 2.55, "gained_by_changes_of_spin_state_eV": 0.02, "drift_of_the_total_energy_%_of_the_kick": 1.3}, {"kick_eV": 18.17, "outcome": "GaF₂ leaves", "after_fs": 110, "steps_calculated": 61, "highest_rise_of_the_group's_centre_Å": 4.48, "kinetic_energy_along_the_normal_eV": 4.63, "binding_that_remains_eV": 0.18, "spare_eV": 4.32, "gained_by_changes_of_spin_state_eV": 0.02, "drift_of_the_total_energy_%_of_the_kick": 0.9}], "the_slowest_flight_that_left": {"about": "In r²SCAN, after the kick of 16.15 eV. The rise, the kinetic energy and the pull are along the normal, for the centre of mass of the kicked atoms with any ligands that hung on them, less any that have broken away. Their moment is that within the PAW spheres, which hold only part of it.", "columns": ["fs", "rise_Å", "kinetic_energy_eV", "the_cell's_potential_energy_eV", "pull_back_eV_per_Å", "moment_μB"], "rows": [[9.02, 0.52, 14.23, 1.75, 6.14, 0.0], [18.98, 1.04, 11.23, 3.28, 4.8, 0.0], [29.99, 1.56, 8.98, 5.37, 4.3, 0.0], [41.53, 2.04, 6.92, 7.11, 4.26, 0.0], [55.07, 2.52, 4.87, 8.62, 4.05, 0.0], [73.05, 3.05, 3.49, 9.95, 1.3, 0.0], [92.01, 3.53, 2.41, 10.51, 2.19, 0.3], [114.98, 4.01, 1.71, 11.84, 0.56, 0.46], [141.97, 4.53, 1.66, 11.65, 0.26, 0.45]], "hardest_pull_eV_per_Å": 6.25, "at_a_rise_of_Å": 0.61, "as_GaF₂_comes_clear": {"angle_from_the_normal_deg": 16, "kinetic_energy_of_its_sideways_motion_eV": 0.16, "kinetic_energy_of_its_rotation_and_vibration_eV": 0.91, "kinetic_energy_of_the_slab_eV": 2.24, "largest_move_of_an_atom_of_the_slab_Å": 1.62}}, "tests_of_the_method": {"The frozen removal energy in r²SCAN on a shifted 2×2 mesh": {"eV": 10.21, "difference_eV": 0.04, "difference_%": 0.4}}, "structure": {"about": "In Å, with atoms counted from 0.", "cell": [[11.595, 0.0, 0.0], [-2.913, 11.854, 0.0], [0.0, 0.0, 22.9]], "symbols": ["Ga", "Ga", "Ga", "Ga", "Ga", "Ga", "Ga", "Ga", "O", "O", "O", "O", "O", "O", "O", "O", "O", "O", "O", "O", "Ga", "Ga", "Ga", "Ga", "Ga", "Ga", "Ga", "Ga", "O", "O", "O", "O", "O", "O", "O", "O", "O", "O", "O", "O", "Ga", "Ga", "Ga", "Ga", "O", "O", "O", "O", "O", "O", "Ga", "Ga", "Ga", "Ga", "O", "O", "O", "O", "O", "Ga", "Ga", "Ga", "Ga", "O", "O", "O", "O", "Ga", "Ga", "Ga", "Ga", "O", "O", "Ga", "Ga", "Ga", "Ga", "O", "O", "O", "O", "O", "O", "Ga", "Ga", "Ga", "Ga", "O", "O", "O", "O", "O", "Ga", "Ga", "Ga", "Ga", "O", "O", "O", "O", "O", "Ga", "Ga", "Ga", "Ga", "O", "O", "O", "O", "O", "O", "O", "O", "O", "O", "O", "F", "F", "F", "F", "F", "F", "F", "F"], "positions": [[2.92, 7.38, 2.366], [8.718, 7.38, 2.366], [-0.049, 4.481, 2.366], [5.748, 4.481, 2.366], [1.456, 10.06, 2.404], [7.253, 10.06, 2.404], [1.415, 1.8, 2.404], [7.212, 1.8, 2.404], [-1.263, 7.878, 2.001], [4.535, 7.878, 2.001], [4.134, 3.983, 2.0], [9.931, 3.983, 2.0], [1.372, 8.219, 2.035], [7.17, 8.219, 2.035], [1.499, 3.641, 2.036], [7.296, 3.641, 2.036], [1.456, 0.069, 2.014], [7.253, 0.069, 2.014], [1.416, 11.791, 2.014], [7.213, 11.791, 2.014], [4.34, 0.983, 3.488], [10.137, 0.983, 3.488], [-1.469, 10.877, 3.488], [4.329, 10.877, 3.488], [3.006, 4.064, 3.47], [8.803, 4.064, 3.47], [-0.135, 7.796, 3.471], [5.663, 7.796, 3.471], [0.068, 2.008, 3.723], [5.866, 2.008, 3.723], [2.803, 9.852, 3.722], [8.6, 9.852, 3.722], [2.818, 2.07, 3.684], [8.616, 2.07, 3.684], [0.053, 9.79, 3.684], [5.85, 9.79, 3.684], [0.099, 5.854, 3.574], [5.896, 5.854, 3.574], [2.772, 6.006, 3.574], [8.57, 6.006, 3.574], [2.885, 6.967, 5.226], [-0.01, 4.894, 5.228], [1.56, 9.966, 5.223], [1.318, 1.893, 5.221], [-1.29, 7.791, 5.071], [4.164, 4.07, 5.071], [1.326, 7.991, 5.092], [1.548, 3.87, 5.092], [1.482, -0.008, 5.115], [4.307, 0.013, 5.115], [4.355, 0.944, 6.693], [-1.478, 10.916, 6.693], [2.951, 3.955, 6.55], [-0.078, 7.909, 6.55], [0.125, 1.904, 6.721], [2.751, 9.956, 6.725], [2.793, 2.001, 6.667], [0.084, 9.861, 6.667], [2.881, 5.913, 6.748], [4.317, 5.932, 8.16], [1.419, 5.929, 8.162], [1.532, 9.638, 8.238], [1.342, 2.222, 8.234], [-1.441, 7.802, 8.005], [4.311, 4.062, 8.005], [-1.471, 11.923, 8.302], [4.333, -0.06, 8.302], [5.78, 0.006, 9.687], [-0.029, 11.863, 9.672], [4.278, 2.814, 9.264], [-1.409, 9.057, 9.261], [5.767, -1.948, 9.606], [-0.021, 5.95, 6.748], [8.682, 6.967, 5.226], [5.787, 4.894, 5.228], [7.357, 9.966, 5.223], [7.116, 1.893, 5.221], [4.507, 7.791, 5.071], [9.961, 4.07, 5.071], [7.124, 7.991, 5.092], [7.346, 3.87, 5.092], [7.279, -0.008, 5.115], [10.105, 0.013, 5.115], [10.152, 0.944, 6.693], [4.319, 10.916, 6.693], [8.749, 3.955, 6.55], [5.72, 7.909, 6.55], [5.923, 1.904, 6.721], [8.548, 9.956, 6.725], [8.59, 2.001, 6.667], [5.881, 9.861, 6.667], [8.678, 5.913, 6.748], [10.115, 5.932, 8.16], [7.216, 5.929, 8.162], [7.33, 9.638, 8.238], [7.14, 2.222, 8.234], [4.356, 7.802, 8.005], [10.108, 4.063, 8.005], [7.396, 4.042, 7.945], [4.326, 11.923, 8.302], [10.13, -0.06, 8.302], [11.578, 0.006, 9.687], [5.768, 11.863, 9.672], [10.075, 2.814, 9.265], [4.389, 9.056, 9.261], [11.564, -1.948, 9.606], [5.776, 5.95, 6.748], [5.81, 1.959, 9.6], [8.561, 1.937, 9.574], [1.271, 7.819, 7.946], [5.901, 9.933, 9.573], [2.763, 1.937, 9.574], [1.599, 4.042, 7.945], [0.013, 1.959, 9.6], [0.104, 9.933, 9.573], [7.069, 7.819, 7.946], [8.682, 6.014, 9.452], [13.027, -0.055, 10.94], [1.422, 11.927, 10.942], [-0.036, 5.847, 9.452], [5.761, 5.847, 9.452], [2.884, 6.014, 9.452], [10.132, 0.073, 10.942], [7.23, -0.054, 10.94]], "held_atoms": [0, 1, 2, 3, 4, 5, 6, 7, 8, 9, 10, 11, 12, 13, 14, 15, 16, 17, 18, 19, 20, 21, 22, 23, 24, 25, 26, 27, 28, 29, 30, 31, 32, 33, 34, 35, 36, 37, 38, 39], "kicked_atoms": [67, 118], "direction_of_the_kick": [0, 0, 1], "moves_of_over_0.2_Å_by_the_end_of_the_trial_at_16.15_eV": {"Ga 52": [0.14, 0.01, 0.22], "Ga 59": [0.03, -0.16, 0.34], "Ga 61": [0.19, 0.06, 0.3], "Ga 62": [-0.14, 0.15, 0.03], "O 64": [0.0, -0.15, 0.49], "Ga 67": [-0.15, 0.61, 4.66], "Ga 68": [-0.04, 0.05, -0.31], "Ga 69": [0.01, -0.07, 0.65], "O 71": [0.02, -0.5, 0.27], "Ga 95": [0.11, -0.21, -0.19], "O 96": [0.02, -0.13, 0.17], "Ga 104": [0.03, -0.14, 0.22], "O 107": [-0.33, 0.34, 1.55], "O 108": [-0.14, -0.16, 0.16], "F 118": [1.45, -0.01, 5.1], "F 120": [0.1, 0.01, 0.21], "F 123": [0.06, -0.05, 2.93]}}, "run_times": ["r²SCAN relaxation in VASP (124 atoms): 1,702 s on 32 vCPUs (Intel Xeon).", "single point in VASP (r²SCAN), 7 runs (121 to 124 atoms): 140 to 8,220 s each on 32 vCPUs (AMD EPYC, Intel Xeon).", "single points of a free atom or molecule in VASP, in several spin states (r²SCAN), 4 runs (2 to 3 atoms): 51 to 135 s each on 16 vCPUs (AMD EPYC).", "a leg of a r²SCAN trajectory in VASP, 23 runs (124 atoms): 538 to 6,321 s each on 32 vCPUs (AMD EPYC, Intel Xeon).", "single points in VASP (r²SCAN, r²SCAN+rVV10, PBEsol, RPBE), 2 runs (122 to 124 atoms): 284 to 2,030 s each on 32 vCPUs (AMD EPYC, Intel Xeon).", "single points of a free atom or molecule in VASP, in several spin states (r²SCAN, r²SCAN+rVV10, PBEsol, RPBE) (2 atoms): 84 s on 16 vCPUs (AMD EPYC).", "r²SCAN single point in VASP, with Bader's charges by critic2 (124 atoms): 169 s on 32 vCPUs (AMD EPYC).", "single points in VASP (r²SCAN, HSE06), 2 runs (122 to 124 atoms): 1,163 to 6,247 s each on 32 vCPUs (AMD EPYC, Intel Xeon).", "single points of a free atom or molecule in VASP, in several spin states (r²SCAN, HSE06) (2 atoms): 100 s on 16 vCPUs (AMD EPYC)."]}